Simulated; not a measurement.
{"formula": "Sr3H5Cl", "space_group": "Cmcm", "property": "effective masses", "method": {"name": "r²SCAN without spin–orbit coupling or phonons, as the bare bands' conductivity masses, averaged over each edge's carriers at 300 K", "program": "The DFT code and BoltzTraP2 26.3.1", "known_error": "In our tests against HSE06 with spin–orbit coupling, r²SCAN's mean masses were 8% off for the electrons of 12 semiconductors and 13% off for the holes of nine, which were mostly too light."}, "notes": ["A carrier's mass is the harmonic mean over directions.", "The distance to the next band is the least at one k-point, among the states within 0.1 eV of the edge.", "Coordinates of k are in the reciprocal axes of the conventional cell.", "The remaining notes are on the crystal's structure and ground state.", "The gap in r²SCAN is typically 20 to 30% too narrow, by our tests."], "structure": {"cell": {"a": 4.016, "b": 13.416, "c": 11.361}, "sites": [["Sr", "4c", 0, 0.081, 0.25], ["Sr", "8f", 0, 0.3759, 0.0454], ["H", "4a", 0, 0, 0], ["H", "8f", 0, 0.1932, 0.0695], ["H", "8f", 0, 0.4582, 0.6399], ["Cl", "4c", 0, 0.8501, 0.25]], "relaxed_in": "r²SCAN", "starting_structure": "a calculated one from the Alexandria database"}, "values": {"electron_mass_mₑ": 1.1, "electron_masses_by_direction_mₑ": {"along a": 0.94, "along b": 1.1, "along c": 1.2}, "electron_density_of_states_mass_mₑ": 1.6, "effective_density_of_conduction_states_at_300_K_per_cm3": 5.2e+19, "conduction_bottom_at": "near k = (0.5, 0, 0)", "distance_to_the_next_conduction_band_eV": 0.31, "hole_mass_mₑ": 0.79, "hole_masses_by_direction_mₑ": {"along a": 0.52, "along c": 0.55, "along b": 20}, "hole_density_of_states_mass_mₑ": 1.4, "effective_density_of_valence_states_at_300_K_per_cm3": 4.2e+19, "valence_top_at": "zone-boundary point k = (0, 1, 0)", "distance_to_the_next_valence_band_eV": 0.8}, "ground_state": {"method": "r²SCAN", "program": "dft", "energy_above_hull_meV_per_atom": 32, "magnetic_order": "none"}, "run_times": {"this_property": ["r²SCAN single point with band energies, 6 runs (18 atoms, 40 k-points): from 11 s (bands at 64 k-points) to 25 s (bands at 320 k-points) on 16 vCPUs (Intel Xeon), summing to 93 s.", "r²SCAN single point with band energies (18 atoms, 40 k-points, bands at 2 k-points): 7 s on 4 vCPUs (Intel Xeon).", "BoltzTraP2, band interpolation and Boltzmann transport (18 atoms, 4 bands, 519 irreducible k-points): 13 s on 4 vCPUs (AMD EPYC).", "Together these used 26 vCPU-minutes."]}}